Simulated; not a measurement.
{"molecule": "Si(NMe2)(OMe)2", "what": "The cross section and rate for the ionisation of (dimethylamido)dimethoxosilicon by electrons, with its polarisability, in the gas", "formula": "C4H12NO2Si", "ligands": {"NMe2": "dimethylamido", "OMe": "methoxo"}, "about": "Each species is calculated as one molecule in vacuum, in its lowest form found. Molecules are chosen to fill series, and some have never been made.", "series": ["The ions of Si(OMe)2X, in the gas", "The ions of Si(NMe2)X2, in the gas", "The ions of Si(NMe2)₃₋ₙ(OMe)ₙ, in the gas", "The ions of Si(NMe2)(OMe)ₙ, in the gas"], "method": {"structure": "The lowest form found of the neutral, a doublet, from starts that the learned potential OrbMol-v2 proposed. It was relaxed in ωB97X-D3(BJ), in PySCF.", "cross_section": "The binary-encounter-Bethe (BEB) model of Kim and Rudd (Phys. Rev. A 50, 3954), a formula with no fitted constant, on the binding and kinetic energies of Hartree–Fock orbitals from PySCF 2.15.1. Those are in def2-TZVP. The level with the largest share (95%) of the orbital that ωB97X-D3(BJ)'s ion lacks is moved to ωB97M-V's vertical ionisation energy, as is any that lies above that, and the others keep Hartree–Fock's energies, which are often too deep. The rates depend strongly on those levels, so they're rougher than the peak. It's the total over all the ions that a collision gives, but leaves out excitation followed by autoionisation. Orbitals of like energies are listed together. Atoms beyond Ne have that basis uncontracted, and SBKJC core potentials, after Huo and Kim (Chem. Phys. Lett. 319, 576). Ionisation from those cores is left out.", "on_G₀W₀'s_levels": "The same sum, on ωB97X-D3(BJ)'s orbitals in that basis, with their binding energies from PySCF's G₀W₀ (density-fitted, by analytic continuation), and with no level moved. Each estimates a band of the photoelectron spectrum, without spin–orbit coupling, though beyond about 20 eV a real band often breaks up into satellites. Levels that DFT puts deeper than 40 eV only keep DFT's energies, and are marked so. A level's make-up is Löwdin's, in the free atoms' orbitals. Each spin has levels of its own, which only roughly stand for the ion's multiplets.", "dipole_and_polarisability": "ωB97M-V without its VV10 term, in PySCF, with all electrons in x2c-TZVPPall and diffuse functions. The polarisability is the electronic part alone, from the dipole in small static fields."}, "checks_against_measurements": ["On 13 measured peak cross sections of main-group molecules (etchants, CO2 and halides of Si, Ga, Ge and Sn), BEB on Hartree–Fock's levels is off by a mean of 1.54 Å² (20.6%), and it misses the limits that were set beforehand (20% in values, 50% in their differences, and 85% of those with the right sign). Its mean signed error is -9.8%, and its largest is 3.71 Å². Its differences between related molecules are 38% off, and 10 of the 11 that are clearly not zero have the right sign. On those 13, BEB on G₀W₀'s levels is off by 22.7%, and misses the limits too. On 7 more (alcohols, oxides of nitrogen and C2H2), which are too few to judge, the two are off by 12.5% and 20.6%, or 16.1% and 19.5% with a rough value for SiMe4.", "The rates, and the cross sections away from the peak, aren't checked.", "On 240 measured photoelectron bands up to 20 eV, of 50 small closed-shell molecules with no metal (matched in order), G₀W₀ is off by a mean of 0.24 eV (1.6%) and at most 1.0 eV, which passes the limit of 3% that was set beforehand. On 58 measured first bands of closed shells, many with heavy atoms, G₀W₀ is off by a mean of 0.15 eV (1.3%) and at most 0.5 eV, which passes the limit of 3% that was set beforehand. Radicals' aren't checked.", "On 16 measured polarisabilities (of hydrides, halides, three metallocenes and OsO4), ωB97M-V is off by a mean of 0.31 Å³ (3.6%), which passes the limit of 6% that was set beforehand, as do its trends. It had no case like this one, so this counts as unchecked."], "vertical_ionisation_energy_eV": {"ωB97M-V": 7.06, "PBE0-D3(BJ)": 7.16, "r²SCAN-D4": 7.09, "B2GP-PLYP-D3(BJ)": 7.06, "CCSD(T)": 7.06}, "Hartree–Fock_orbitals_[binding_eV,kinetic_eV,electrons]": [[8.4, 32.4, 1, "moved to the ionisation energy"], [9.7, 40.0, 1], [10.6, 38.2, 1], [12.2, 53.1, 3], [12.5, 51.2, 1], [12.8, 47.5, 1], [13.2, 42.8, 3], [13.9, 37.5, 1], [14.0, 34.4, 3], [14.6, 27.4, 2], [16.1, 38.5, 3], [16.4, 37.6, 3], [16.7, 36.3, 2], [17.0, 29.9, 2], [17.1, 36.0, 2], [17.8, 40.6, 2], [17.9, 34.4, 2], [19.3, 39.0, 2], [23.1, 37.9, 2], [25.1, 40.7, 4], [25.8, 36.9, 2], [32.5, 46.9, 2], [36.4, 69.3, 3], [36.9, 67.1, 1], [306.5, 436.0, 8], [422.8, 601.8, 2], [559.0, 794.4, 4]], "BEB_cross_section_Å²": {"8 eV": 0.141, "10 eV": 0.464, "12 eV": 0.921, "15 eV": 2.22, "20 eV": 5.77, "30 eV": 11.8, "50 eV": 17.2, "70 eV": 18.6, "100 eV": 18.4, "200 eV": 15.0, "500 eV": 8.92, "1000 eV": 5.44}, "its_peak": {"eV": 80, "Å²": 18.7}, "BEB_rate_coefficient_for_Maxwellian_electrons_m³_per_s": {"kT = 2 eV": {"value": 6.3e-16, "with_the_methods'_highest_and_lowest_ionisation_energies": [6e-16, 6.3e-16]}, "kT = 3 eV": {"value": 3.8e-15, "with_the_methods'_highest_and_lowest_ionisation_energies": [3.7e-15, 3.8e-15]}, "kT = 5 eV": {"value": 2.3e-14, "with_the_methods'_highest_and_lowest_ionisation_energies": [2.2e-14, 2.3e-14]}, "kT = 10 eV": {"value": 1.2e-13, "with_the_methods'_highest_and_lowest_ionisation_energies": [1.2e-13, 1.2e-13]}}, "on_G₀W₀'s_levels": {"G₀W₀_levels_[binding_eV,kinetic_eV,electrons,make-up]": [[7.5, 33.7, 1, "30% Si 3p, 24% N 2p"], [8.9, 41.6, 1, "62% N 2p"], [9.5, 41.5, 1, "47% N 2p"], [10.8, 57.7, 2, "74% O 2p"], [11.1, 54.6, 2, "66% O 2p"], [11.6, 48.6, 1, "54% O 2p"], [12.0, 46.3, 2, "47% O 2p, 21% H 1s"], [12.2, 46.3, 1, "43% O 2p, 22% H 1s"], [13.1, 37.7, 2, "34% C 2p, 24% H 1s"], [13.2, 33.6, 2, "53% C 2p, 34% H 1s"], [13.9, 28.1, 2, "59% C 2p, 38% H 1s"], [14.9, 41.1, 2, "42% C 2p, 22% O 2p"], [15.2, 35.5, 5, "47% C 2p, 23% H 1s"], [15.5, 38.1, 1, "43% C 2p, 21% O 2p"], [15.7, 31.1, 4, "46% C 2p, 21% H 1s"], [16.3, 42.2, 2, "41% O 2p, 32% C 2p"], [16.4, 33.2, 2, "38% C 2p, 22% O 2p"], [17.7, 38.6, 2, "29% O 2p, 26% C 2p"], [20.6, 39.2, 2, "29% H 1s, 24% C 2s"], [22.5, 42.2, 4, "38% C 2s, 29% H 1s"], [23.0, 38.1, 2, "47% C 2s, 30% H 1s"], [27.8, 47.8, 2, "44% N 2s, 24% C 2s"], [30.8, 69.4, 3, "65% O 2s"], [31.3, 66.6, 1, "64% O 2s"], [280.5, 435.6, 8, "99% C 1s", "DFT's"], [391.8, 601.4, 2, "100% N 1s", "DFT's"], [522.7, 793.8, 4, "100% O 1s", "DFT's"]], "BEB_cross_section_Å²": {"8 eV": 0.0622, "10 eV": 0.44, "12 eV": 1.12, "15 eV": 2.93, "20 eV": 7.38, "30 eV": 14.1, "50 eV": 19.9, "70 eV": 21.2, "100 eV": 20.8, "200 eV": 16.7, "500 eV": 9.89, "1000 eV": 6.01}, "its_peak": {"eV": 76, "Å²": 21.3}, "BEB_rate_coefficient_for_Maxwellian_electrons_m³_per_s": {"kT = 2 eV": 6.8e-16, "kT = 3 eV": 4.6e-15, "kT = 5 eV": 2.8e-14, "kT = 10 eV": 1.4e-13}, "agreement": "Its first level, at 7.50 eV, is 6% above ωB97M-V's vertical ionisation energy. Its peak is 14% above that on Hartree–Fock's levels, and its rate at kT = 3 eV is 21% above theirs."}, "in_ωB97M-V": {"dipole_moment_D": 1.1, "mean_polarisability_Å³": 14.8}, "atoms_in_ωB97X-D3(BJ)_Å": "Si 0.000 0.000 0.000; C 1.681 2.171 0.236; N 0.351 1.624 0.439; C -0.458 2.381 1.378; H 2.254 1.538 -0.457; H 2.249 2.244 1.183; H 1.619 3.186 -0.197; H -0.605 3.413 1.009; H -1.446 1.915 1.488; H 0.017 2.445 2.376; C 0.310 0.442 -2.638; O 0.651 -0.318 -1.483; H 0.748 -0.050 -3.519; H -0.783 0.504 -2.769; H 0.709 1.468 -2.567; C -2.379 -1.266 -0.269; O -1.653 -0.072 -0.023; H -2.201 -2.016 0.520; H -3.451 -1.020 -0.284; H -2.105 -1.711 -1.241", "run_times": ["ωB97X-D3(BJ) relaxations of a neutral species, with its vibrations, and its single points in four functionals and with spin–orbit coupling, and its ions at that structure, its Hartree–Fock orbitals and its dipole in small fields, in PySCF (20 atoms): 1,445 s on 8 vCPUs (AMD EPYC).", "ωB97X-D3(BJ) single points of a neutral and its cation, with the neutral's Hartree–Fock orbitals and G0W0 levels, in PySCF (20 atoms): 305 s on 8 vCPUs (AMD EPYC)."]}